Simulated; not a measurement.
{"formula": "Ca2TiO4", "space_group": "Pnma", "property": "point defect", "of": {"defect": "interstitial Ca"}, "method": {"name": "HSE06 supercell at one k-point, with the atoms held where r²SCAN left them after a search in PBEsol, and corrected for its size", "program": "VASP 6.6.1, with our DFT code for the band gap and the permittivities, and pydefect 0.10.1 for the correction"}, "notes": ["Charges from +2 to 0 were calculated, in a supercell of 112 atoms whose images lie 12.7 Å apart. There, at one mean-value k-point, away from Γ, VASP relaxed eight defect structures with PBEsol, and then, with r²SCAN, the best at each charge that the defect held. A relaxation stops, often at its first step in the second functional, once it is predicted to gain under 4 meV more in the first or 8 meV in the second, and that gain is counted. One that runs out of steps may have up to 50 meV left. The size correction (after Kumagai and Oba) uses a static permittivity of 8.2 to 8.6 by axis.", "Each charge's spin was chosen at a k-point that splits degenerate levels, and in PBEsol unless another came close there, so a higher one may be the true one. Only its likeliest places were calculated, so a lower one may have been missed. Only the nearest neighbours are listed, so longer bonds may be left out.", "In such a compound of Ti, HSE06's gap may be too wide as well as too narrow, and the levels' depths err with it.", "The remaining notes are on the crystal's structure and ground state.", "In a wide-gap oxide of Ti, V, Nb, Ta, Mo or W, the gap in r²SCAN is typically 0 to 15% below the measured edge of absorption, by our tests."], "caution": "Some of these results are doubtful; see the notes after them.", "values": {"host_band_gap_eV": 5.83, "stable_charges": [2, 1, 0], "further_charges_may_be_stable": true, "transition_levels": [{"charges": "+2/+1", "above_valence_band_eV": 4.38, "below_conduction_band_eV": 1.45}, {"charges": "+1/0", "above_valence_band_eV": 5.56, "below_conduction_band_eV": 0.27}]}, "structure": {"cell": {"a": 11.356, "b": 6.754, "c": 5.39}, "sites": [["Ca", "4a", 0, 0, 0], ["Ca", "4c", 0.2223, 0.25, 0.4929], ["Ti", "4c", 0.4038, 0.25, 0.9351], ["O", "4c", 0.0479, 0.25, 0.7152], ["O", "4c", 0.4071, 0.25, 0.2755], ["O", "8d", 0.1633, 0.5397, 0.2802]], "relaxed_in": "r²SCAN", "starting_structure": "a guess, made by putting other elements into another crystal's structure, and relaxing or resizing it with learned potentials"}, "ground_state": {"method": "r²SCAN", "program": "our DFT code", "energy_above_hull_meV_per_atom": 0, "magnetic_order": "none"}, "notes_on_the_results": {"notes": ["VASP then ran HSE06 on three of the defect's structures and on the perfect cell, with the atoms held. Those are the states that were stable in r²SCAN or might become so, and the hybrid hasn't tested any other charge. The valence-band top is the perfect cell's highest level, moved by r²SCAN's step from its k-point to the true top, and the gap of 5.8 eV is HSE06's by our DFT code.", "As the Fermi level rises through the gap, the defect's charge goes from +2 to +1, then 0. (+2/+1) lies 4.38 eV above the valence-band top and 1.45 eV below the conduction-band bottom. (+1/0) lies 5.56 eV above the valence-band top and 0.27 eV below the conduction-band bottom. No negative state was found to be stable in the gap.", "Counting from the valence-band top, the study from r²SCAN's energies, in the same gap, has (+2/+1) at 4.51 eV; (+1/0) at 5.25 eV.", "At a charge of +2, it has 6 O at 2.24 to 2.68 Å and 1 Ti at 2.71 Å. At a charge of +1, with one unpaired electron and 91% of the atoms' spin on one Ti, it has 6 O at 2.29 to 2.60 Å and 1 Ti at 2.66 Å. At a charge of 0, with two unpaired electrons and 77% of the atoms' spin on two Ti, it has 6 O at 2.28 to 2.55 Å and 1 Ti at 2.68 Å.", "At a charge of 0, HSE06 leaves a force of 1.1 eV/Å, net of any in the perfect cell, on an atom, so that state might gain up to some tenths of an eV by relaxing.", "No run was made at a negative charge, since the search stops where PBEsol shows no level of the defect's own for more electrons, so such a state isn't ruled out."], "on_the_method": {"known_error": "This sort of defect wasn't checked systematically, but donors' levels deeper than 0.1 eV were 0.3 eV from measured ones on average, and anion vacancies' 0.5 eV."}}, "run_times": {"this_property": ["Our DFT code, r²SCAN single point (28 atoms, 24 k-points): 15 s on 4 vCPUs (AMD EPYC).", "Our DFT code, HSE06 single point (28 atoms, 18 k-points): 84 s on 16 vCPUs (AMD EPYC).", "Our DFT code, r²SCAN single point with band energies (28 atoms, 64 k-points, bands at 4 k-points): 12 s on 16 vCPUs (AMD EPYC).", "Our DFT code, r²SCAN DFPT Γ-point phonons, permittivity and Born charges with their ground state (28 atoms, 24 k-points, further k-points of its own for the field's response): 58 s on 16 vCPUs (AMD EPYC).", "pydefect, finite-size charge corrections, 9 runs: 2 to 3 s each on 4 vCPUs, summing to 20 s.", "Its runs, timed or not, include those on the perfect crystal, and the semilocal search for the defect's structures."]}}